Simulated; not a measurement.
{"formula": "Bi5CoFe4O15", "space_group": "P1", "property": "electric field gradients and quadrupole couplings", "method": {"name": "r²SCAN+U (U = 2.3 eV on Co and 2.5 eV on Fe)", "program": "dft", "known_error": "In our tests on 74 crystals, none a known magnet or with a U, 83 quadrupole couplings lay typically 10% from the measured ones, but small ones can be far off, and in four salts with nearly degenerate d orbitals Fe's Mössbauer splittings were mostly 1.6 to 3 times too large."}, "notes": ["The gradients are for atoms at rest. Vzz is the tensor's principal value of largest size. A coupling is the size of eQVzz/h, for the isotope's tabulated quadrupole moment Q (Stone, IAEA, INDC(NDS)-0833, 2021, and for Bi arXiv:2503.19488). A site's number counts its element's sites in the structure's order. The gradients are calculated with harder PAW data than usual, which can change the gradients at elements other than Bi by about a tenth.", "Spin–orbit coupling is left out, which can move the gradients at and beside Bi. In our tests it moved some heavy elements' by next to nothing, and Bi's in Bi₂Se₃ by over half.", "The gradients are those of the magnetic state, whose order, uneven filling of the orbitals or slight distortion can give a site a gradient or an asymmetry that the structure's symmetry forbids. Where it makes a site's atoms differ, the largest is given. An NQR line leaves out the hyperfine field of that order, which would split it.", "The remaining notes are on the crystal's structure and ground state.", "In our tests on oxides, the gap in r²SCAN with a U missed measured ones by 0.5 eV on average, and was about as often too wide as too narrow.", "With spin–orbit coupling a gap in r²SCAN+U is usually too narrow, so it needn't be nearer the real one than the gap without.", "r²SCAN+U can choose the wrong magnetic order, or give one to a crystal that really has none."], "caution": "The crystal's structure or ground state is in some doubt; see the notes after the results.", "structure": {"cell": {"a": 3.755, "b": 5.972, "c": 15.083, "alpha": 87.53, "beta": 88.56, "gamma": 88.5}, "sites": [["Bi", "1a", 0, 0, 0], ["Bi", "1a", -0.0006, 0.7978, 0.5982], ["Bi", "1a", -0.006, 0.4007, 0.7997], ["Bi", "1a", 0.0239, 0.1825, 0.404], ["Bi", "1a", -0.0008, 0.5988, 0.2014], ["Co", "1a", 0.5547, 0.7146, 0.423], ["Fe", "1a", 0.5499, 0.3222, 0.625], ["Fe", "1a", 0.5547, 0.1204, 0.2276], ["Fe", "1a", 0.553, 0.5205, 0.0267], ["Fe", "1a", 0.5512, 0.9208, 0.8259], ["O", "1a", 0.0485, 0.4031, 0.6536], ["O", "1a", 0.052, 0.1956, 0.257], ["O", "1a", 0.0517, 0.601, 0.0551], ["O", "1a", 0.0502, -0.0008, 0.8547], ["O", "1a", 0.0512, 0.8084, 0.4524], ["O", "1a", 0.5613, 0.3985, 0.1531], ["O", "1a", 0.5549, 0.6042, 0.5505], ["O", "1a", 0.5577, 0.2012, 0.7517], ["O", "1a", 0.5527, 0.0099, 0.3566], ["O", "1a", 0.5577, 0.8032, 0.9534], ["O", "1a", 0.5795, 0.4905, 0.3521], ["O", "1a", 0.5857, 0.2756, 0.9556], ["O", "1a", 0.5796, 0.077, 0.5547], ["O", "1a", 0.5842, 0.8708, 0.1591], ["O", "1a", 0.5801, 0.6726, 0.7565]], "relaxed_in": "r²SCAN+U (U = 2.3 eV on Co and 2.5 eV on Fe)", "starting_structure": "a calculated one from the Materials Project"}, "values": {"sites": {"Bi1": {"Vzz_1e21_V_per_m2": -45.2, "asymmetry": 0.07, "Vzz_axis": "at 35° to its shortest bond (to O)", "isotope": "209Bi", "quadrupole_coupling_size_MHz": 462, "highest_NQR_line_MHz": 76.9}, "Bi2": {"Vzz_1e21_V_per_m2": -45.7, "asymmetry": 0.03, "Vzz_axis": "at 35° to its shortest bond (to O)", "isotope": "209Bi", "quadrupole_coupling_size_MHz": 466, "highest_NQR_line_MHz": 77.7}, "Bi3": {"Vzz_1e21_V_per_m2": -44.1, "asymmetry": 0.09, "Vzz_axis": "at 37° to its shortest bond (to O)", "isotope": "209Bi", "quadrupole_coupling_size_MHz": 450, "highest_NQR_line_MHz": 74.9}, "Bi4": {"Vzz_1e21_V_per_m2": -38.2, "asymmetry": 0.03, "Vzz_axis": "at 41° to its shortest bond (to O)", "isotope": "209Bi", "quadrupole_coupling_size_MHz": 390, "highest_NQR_line_MHz": 65.0}, "Bi5": {"Vzz_1e21_V_per_m2": -42.5, "asymmetry": 0.11, "Vzz_axis": "at 37° to its shortest bond (to O)", "isotope": "209Bi", "quadrupole_coupling_size_MHz": 433, "highest_NQR_line_MHz": 72.1}, "Co": {"Vzz_1e21_V_per_m2": 15.0, "asymmetry": 0.06, "isotope": "59Co", "quadrupole_coupling_size_MHz": 152, "highest_NQR_line_MHz": 32.5}, "Fe1": {"Vzz_1e21_V_per_m2": -3.06, "asymmetry": 0.29}, "Fe2": {"Vzz_1e21_V_per_m2": -2.83, "asymmetry": 0.63}, "Fe3": {"Vzz_1e21_V_per_m2": -2.84, "asymmetry": 0.38}, "Fe4": {"Vzz_1e21_V_per_m2": -2.86, "asymmetry": 0.48}, "O1": {"Vzz_1e21_V_per_m2": -2.94, "asymmetry": 0.39, "isotope": "17O", "quadrupole_coupling_size_MHz": 1.82, "highest_NQR_line_MHz": 0.531}, "O2": {"Vzz_1e21_V_per_m2": -3.06, "asymmetry": 0.28, "isotope": "17O", "quadrupole_coupling_size_MHz": 1.89, "highest_NQR_line_MHz": 0.559}, "O3": {"Vzz_1e21_V_per_m2": -3.04, "asymmetry": 0.33, "isotope": "17O", "quadrupole_coupling_size_MHz": 1.88, "highest_NQR_line_MHz": 0.552}, "O4": {"Vzz_1e21_V_per_m2": -3.31, "asymmetry": 0.43, "isotope": "17O", "quadrupole_coupling_size_MHz": 2.05, "highest_NQR_line_MHz": 0.594}, "O5": {"Vzz_1e21_V_per_m2": -1.68, "asymmetry": 0.62, "isotope": "17O", "quadrupole_coupling_size_MHz": 1.04, "highest_NQR_line_MHz": 0.292}, "O6": {"Vzz_1e21_V_per_m2": -3.21, "asymmetry": 0.26, "isotope": "17O", "quadrupole_coupling_size_MHz": 1.99, "highest_NQR_line_MHz": 0.588}, "O7": {"Vzz_1e21_V_per_m2": -2.96, "asymmetry": 0.31, "isotope": "17O", "quadrupole_coupling_size_MHz": 1.83, "highest_NQR_line_MHz": 0.539}, "O8": {"Vzz_1e21_V_per_m2": -3.2, "asymmetry": 0.36, "isotope": "17O", "quadrupole_coupling_size_MHz": 1.98, "highest_NQR_line_MHz": 0.581}, "O9": {"Vzz_1e21_V_per_m2": -1.45, "asymmetry": 0.54, "isotope": "17O", "quadrupole_coupling_size_MHz": 0.899, "highest_NQR_line_MHz": 0.257}, "O10": {"Vzz_1e21_V_per_m2": -2.92, "asymmetry": 0.41, "isotope": "17O", "quadrupole_coupling_size_MHz": 1.81, "highest_NQR_line_MHz": 0.526}, "O11": {"Vzz_1e21_V_per_m2": 0.93, "asymmetry": 0.46, "isotope": "17O", "quadrupole_coupling_size_MHz": 0.578, "highest_NQR_line_MHz": 0.167}, "O12": {"Vzz_1e21_V_per_m2": 2.11, "asymmetry": 0.03, "isotope": "17O", "quadrupole_coupling_size_MHz": 1.31, "highest_NQR_line_MHz": 0.393}, "O13": {"Vzz_1e21_V_per_m2": 2.12, "asymmetry": 0.23, "isotope": "17O", "quadrupole_coupling_size_MHz": 1.31, "highest_NQR_line_MHz": 0.389}, "O14": {"Vzz_1e21_V_per_m2": 2.37, "asymmetry": 0.2, "isotope": "17O", "quadrupole_coupling_size_MHz": 1.47, "highest_NQR_line_MHz": 0.436}, "O15": {"Vzz_1e21_V_per_m2": 2.37, "asymmetry": 0.21, "isotope": "17O", "quadrupole_coupling_size_MHz": 1.47, "highest_NQR_line_MHz": 0.437}}}, "ground_state": {"method": "r²SCAN+U", "program": "dft", "energy_above_hull_meV_per_atom": 16, "magnetic_order": "antiferromagnetic"}, "notes_on_the_results": {"notes": ["By Löwdin's projections, Bi1's p orbital along the axis of Vzz holds 0.64 electrons, and the two across it 0.53 each on average; Bi2's p orbital along the axis of Vzz holds 0.64 electrons, and the two across it 0.53 each on average; Bi3's p orbital along the axis of Vzz holds 0.64 electrons, and the two across it 0.53 each on average. These counts move charge from anions to cations, so they compare only between sites with like neighbours, and to about 0.03 electron. In our tests an imbalance of under 0.2 electron followed the gradient poorly.", "The remaining notes are on the crystal's structure and ground state.", "The crystal's relaxation moved far from the starting structure.", "The electrons with a U may settle in several states, and this is the lowest that a search found in this cell.", "The ground state's band edges weren't searched for again with spin–orbit coupling, so its gap with that may be too wide."]}, "run_times": {"this_property": ["r²SCAN+U single point with electric field gradients (50 atoms, 60 k-points, spin-polarised, 800 eV cutoff): 8.2 min on 32 vCPUs (AMD EPYC).", "r²SCAN+U single point (50 atoms, 60 k-points, spin-polarised): 4.9 min on 16 vCPUs (AMD EPYC).", "Together these used 5.7 vCPU-hours."]}}